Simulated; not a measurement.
{"formula": "Rh5Ir2Pt5", "space_group": "C2/m", "property": "optical response and colour of a metal", "method": {"name": "r²SCAN", "program": "dft", "known_error": "In our tests on 21 metals, its reflectance near 633 nm missed the measured one by 4 percentage points in the median, but by 19 to 28 in copper, TiN and AuAl₂, and in an earlier test by 38 in VN."}, "notes": ["The spectrum is that of independent particles, without local fields or spin–orbit coupling. The free electrons' damping isn't calculated, but taken as 0.1 eV. The transitions between bands are smeared by 0.1 eV, and their lifetimes, which would smooth peaks and dips, are left out.", "A reflectance is a flat surface's at normal incidence, and the colour is that of its mirror reflection in daylight. They and ε are means over polarisations. The film is free-standing and has that mean ε, and the sunlight is AM1.5G. The sphere is far smaller than the wavelength, and a value for a range is a mean over photon energy.", "The lowest plasmon is taken as the first energy at which ε₁ rises through zero with an ε₂ under 2, or under 5 if that zero is sharp."], "structure": {"cell": {"a": 11.614, "b": 3.858, "c": 8.653, "beta": 116.66}, "sites": [["Rh", "2a", 0, 0, 0], ["Rh", "4i", 0.1666, 0, 0.499], ["Rh", "4i", 0.2526, 0, 0.2535], ["Ir", "4i", 0.0835, 0, 0.7467], ["Pt", "2d", 0, 0.5, 0.5], ["Pt", "4i", 0.333, 0, 0.9992], ["Pt", "4i", 0.4154, 0, 0.7483]], "relaxed_in": "r²SCAN", "starting_structure": "a calculated one from the Alexandria database"}, "values": {"unscreened_plasma_energy_of_free_electrons_eV": 6.87, "least_unscreened_plasma_energy_over_polarisations_eV": 6.38, "polarisation_of_plasmon_and_onset": "in the direction in which the crystal conducts best", "lowest_plasmon_eV": null, "interband_onset_eV": null, "reflectance_percent": {"450 nm": 76, "550 nm": 79, "633 nm": 80, "650 nm": 81}, "permittivity_at_633_nm": {"ε1": -31, "ε2": 29}, "interband_ε2": {"0.5 eV": 177, "0.75 eV": 93, "1 eV": 62, "1.25 eV": 47, "1.5 eV": 39, "2 eV": 28, "3 eV": 14, "5 eV": 4.0}, "plasmonic_quality_−ε1/ε2_at_633_nm": 1.1, "colour_CIELAB": {"L*": 91, "a*": 0, "b*": 3, "C*": 3}, "sunlight_absorbed_by_an_opaque_piece_percent": 18, "daylight_through_a_10_nm_film_percent": 12, "width_of_hyperbolic_range_eV": 0.0, "absorption_of_a_small_sphere_in_water_um2_per_um3": {"400 to 700 nm": 7.5, "700 to 1350 nm": 1.5}, "mean_interband_ε2_from_800_to_2500_nm": 74}, "ground_state": {"method": "r²SCAN", "program": "dft", "energy_above_hull_meV_per_atom": 50, "magnetic_order": "none"}, "notes_on_the_results": {"notes": ["The free electrons' plasma energy is 6.87 eV (7.3 along b, 6.9 at 17° from c and 6.4 at 44° from a). The plasmon is given for light polarised in the direction in which the crystal conducts best. That polarisation's ε₁ first rises through zero at 8.10 eV, but with an ε₂ of 2.9 that is too damped to count as a plasmon. With such a loss a zero counts only if its width is under a fifth of its energy, and this one's width is 6.09 eV. That polarisation has no plasmon up to 24 eV.", "For light polarised in the direction in which the crystal conducts best, the ε₂ of the transitions between bands is already over 1 at 0.3 eV, the lowest energy that is looked at, so no onset is given.", "The absorption of a small sphere of it in water has no strong, clear peak between 0.5 and 5 eV, but rises to 112 μm² per μm³ by 5 eV. The sphere's plasmon needs ε₁ near −3.5 and a small ε₂."]}, "run_times": {"this_property": ["r²SCAN single point with independent-particle optics (12 atoms, 400 k-points, 222 bands, k·p interpolation between the k-points): 2.4 min on 16 vCPUs (Intel Xeon)."]}}